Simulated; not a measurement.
{"formula": "CrSbSe4", "space_group": "C2/m", "property": "one free layer's structure and bands, and the energy to peel it off the crystal", "method": {"name": "r²SCAN+rVV10", "program": "dft", "known_error": "Layers with moments or a Hubbard U are all but untested against measurement, and in our tests of r²SCAN+rVV10 on others its exfoliation energies lay within the wide scatter of measurements for three crystals and 35% under the one measurement for a fourth, and of gapless layers only graphene has been compared, whose work function it put 0.3 eV too low."}, "notes": ["The layer's values leave out spin–orbit coupling.", "The free layer keeps the order of spins that it has within the crystal, and no other was tried.", "r²SCAN can give a metal moments that the real one lacks, so the layer's may be false, and so may the bands that it has with them.", "The shortest contact between the crystal's layers is Se–Se.", "The layer was relaxed with about 14 Å of vacuum between its images, keeping its symmetry, and wasn't tested for distortions or unstable vibrations. Its cell is converged to about 0.3% by its stress, with any steps made between relaxations in fixed cells.", "The space group and the ground state are the bulk crystal's, as are the sizes of the errors in the later notes, though their warnings about the method hold for the layer too.", "The remaining notes are on the crystal's structure and ground state.", "Without a U, r²SCAN+rVV10 can turn an insulating sulfide or selenide with moments into a metal, as r²SCAN did GaV₄S₈ in our tests, though most such metals had no gap in HSE06 either.", "r²SCAN+rVV10 can give a metal moments that are too large, or that the real one lacks, and can choose the wrong order."], "caution": "Some of these results are doubtful; see the notes after them.", "structure": {"free_layer": {"layer_group_in_its_standard_setting": "p2/m11", "cell": {"a": 3.671, "b": 25.694, "gamma": 90.0}, "columns": ["element", "x", "y", "height_Å", "moment_within_its_sphere_μB"], "atoms": [["Cr", 0.0, 0.3753, -0.001, 2.8], ["Cr", 0.0, 0.8753, -0.001, -2.8], ["Cr", 0.0, 0.1247, 0.001, 2.8], ["Cr", 0.0, 0.6247, 0.001, -2.8], ["Sb", 0.5, 0.0, 0.0, 0.0], ["Sb", 0.5, 0.25, 0.0, 0.03], ["Sb", 0.5, 0.5, 0.0, 0.0], ["Sb", 0.5, 0.75, 0.0, -0.03], ["Se", 0.0, 0.0471, -1.548, -0.06], ["Se", 0.0, 0.2973, -1.548, -0.03], ["Se", 0.0, 0.5471, -1.548, 0.06], ["Se", 0.0, 0.7973, -1.548, 0.03], ["Se", 0.5, 0.4143, -1.456, -0.12], ["Se", 0.5, 0.9143, -1.456, 0.12], ["Se", 0.5, 0.1638, -1.449, -0.14], ["Se", 0.5, 0.6638, -1.449, 0.14], ["Se", 0.5, 0.3362, 1.449, -0.14], ["Se", 0.5, 0.8362, 1.449, 0.14], ["Se", 0.5, 0.0857, 1.456, -0.12], ["Se", 0.5, 0.5857, 1.456, 0.12], ["Se", 0.0, 0.2027, 1.548, -0.03], ["Se", 0.0, 0.4529, 1.548, -0.06], ["Se", 0.0, 0.7027, 1.548, 0.03], ["Se", 0.0, 0.9529, 1.548, 0.06]], "relaxed_in": "r²SCAN+rVV10"}, "bulk_crystal": {"cell": {"a": 12.101, "b": 3.723, "c": 6.45, "beta": 99.22}, "sites": [["Cr", "2a", 0, 0, 0], ["Sb", "2d", 0, 0.5, 0.5], ["Se", "4i", 0.1285, 0, 0.3509], ["Se", "4i", 0.3808, 0, 0.1168]], "relaxed_in": "r²SCAN+rVV10", "starting_structure": "a calculated one from the Alexandria database"}}, "values": {"exfoliation_energy_meV_per_Å2": 19.1, "exfoliation_energy_meV_per_atom": 77, "exfoliation_energy_from_a_better_stacking_meV_per_Å2": 19.5, "layer_band_gap_eV": 0.0, "layer_states_at_fermi_level_per_eV_per_atom": 0.23, "layer_work_function_eV": 6.02, "layer_magnetic_order": "antiferromagnetic", "layer_thickness_between_outermost_nuclei_Å": 3.1, "layer_strain_when_freed_percent": {"least": -1.4, "greatest": -0.4}, "layer_spacing_in_the_crystal_Å": 5.97, "shortest_contact_between_layers_Å": 3.61}, "ground_state": {"method": "r²SCAN+rVV10", "program": "dft", "energy_above_hull_meV_per_atom": 18, "magnetic_order": "antiferromagnetic", "kind_of_order_is_decided_in_this_method": false}, "notes_on_the_results": {"notes": ["By an estimate from runs of rigid layers, the crystal would gain 0.4 meV/Å² by sliding its layers to another stacking.", "The cell given is the layer's magnetic one, with 2 times the area of its chemical cell.", "The remaining notes are on the crystal's structure and ground state.", "The magnetic order is undecided, since the lowest states are too close to rank with confidence."]}, "run_times": {"this_property": ["r²SCAN+rVV10 single point, 9 runs (24 atoms, spin-polarised): from 39 s (45 k-points, cell with vacuum) to 9.5 min (495 k-points) on 16 vCPUs (AMD EPYC), summing to 33 min.", "r²SCAN+rVV10 relaxation in a fixed cell, 5 runs (24 atoms, 45 k-points, spin-polarised, cell with vacuum): from 61 s to 74 s (both of those: 5 steps) on 16 vCPUs (AMD EPYC), summing to 5.4 min.", "r²SCAN+rVV10 single point with band energies (24 atoms, 45 k-points, bands at 66 k-points, spin-polarised, cell with vacuum): 2.6 min on 16 vCPUs (AMD EPYC).", "Together these used 11 vCPU-hours."]}}